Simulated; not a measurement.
{"series": "GaN with n B on cation sites, in a cell of 48 formula units, as a film at -1% strain", "what_changes": "the number n", "about": "These values are gathered from the members' own records, and the series may have further members that aren't given here. A pair of members is compared in the methods that have both. The methods disagree on it if two put it in opposite orders, each by more than any stated margin, and it's otherwise too close to tell if one is within that margin. Signs are counted likewise. A percentage is null where the mean size is within the margin. Agreement between methods doesn't show that they're right.", "quantities": [{"quantity": "the wurtzite phase's gap, in eV", "methods_and_checks": ["DFT, from structures that the learned potential PET-MAD proposed. Each semilocal functional has its own relaxations, and any other method is a single point on those of r²SCAN+rVV10. A film is a bulk cell, strained from its own composition's stress-free wurtzite phase. The gap counts a defect's level. The nearest checks against measurements follow. The HSE06 gap, against AlScN, AlBN, AlYN and ZnMgO films: 12% off on 13 values (mark 10%); the changes are 39% off; 7 of 8 go the right way. This missed our marks."], "members": [{"member": "n = 0 (Ga48N48)", "r²SCAN+rVV10": 2.41, "r²SCAN": 2.41, "PBEsol": 1.93, "LDA": 2.16, "HSE06": 3.32, "G₀W₀@r²SCAN": 3.67}, {"member": "n = 2 (Ga46B2N48)", "r²SCAN+rVV10": 2.51, "r²SCAN": 2.51, "PBEsol": 2.03, "LDA": 2.27, "HSE06": 3.42}, {"member": "n = 4 (Ga44B4N48)", "r²SCAN+rVV10": 2.62, "r²SCAN": 2.62, "PBEsol": 2.14, "LDA": 2.38, "HSE06": 3.54}, {"member": "n = 8 (Ga40B8N48)", "r²SCAN+rVV10": 2.77, "r²SCAN": 2.71, "PBEsol": 2.35, "LDA": 2.59, "HSE06": 3.66}], "agreement": {"margin": 0.03, "all methods": {"on_each_member's_sign": {"agree": 4, "disagree": 0}, "on_each_pair's_order": {"agree": 6, "disagree": 0}}, "r²SCAN against r²SCAN+rVV10": {"on_each_member's_sign": {"agree": 4, "disagree": 0}, "on_each_pair's_order": {"agree": 6, "disagree": 0}, "mean_difference": -0.015, "mean_absolute_difference_as_percent_of_the_mean_size": 0.6, "mean_absolute_difference_in_changes_between_members_as_percent_of_their_mean_size": 15.1}, "PBEsol against r²SCAN+rVV10": {"on_each_member's_sign": {"agree": 4, "disagree": 0}, "on_each_pair's_order": {"agree": 6, "disagree": 0}, "mean_difference": -0.465, "mean_absolute_difference_as_percent_of_the_mean_size": 18.0, "mean_absolute_difference_in_changes_between_members_as_percent_of_their_mean_size": 15.1}, "LDA against r²SCAN+rVV10": {"on_each_member's_sign": {"agree": 4, "disagree": 0}, "on_each_pair's_order": {"agree": 6, "disagree": 0}, "mean_difference": -0.228, "mean_absolute_difference_as_percent_of_the_mean_size": 8.8, "mean_absolute_difference_in_changes_between_members_as_percent_of_their_mean_size": 17.6}, "HSE06 against r²SCAN+rVV10": {"on_each_member's_sign": {"agree": 4, "disagree": 0}, "on_each_pair's_order": {"agree": 6, "disagree": 0}, "mean_difference": 0.907, "mean_absolute_difference_as_percent_of_the_mean_size": 35.2, "mean_absolute_difference_in_changes_between_members_as_percent_of_their_mean_size": 7.6}}}, {"quantity": "the barrier to uniform reversal by the layered hexagonal structure, in meV per formula unit", "methods_and_checks": ["DFT, from structures that the learned potential PET-MAD proposed. Each semilocal functional has its own relaxations, and any other method is a single point on those of r²SCAN+rVV10. A film is a bulk cell, strained from its own composition's stress-free wurtzite phase. A barrier is its top over the starting state, so it leaves out the larger climb from any lower structure on the way. Barriers have no measured values. The nearest checks against measurements follow, for r²SCAN+rVV10. The steepest slope of a uniform reversal's energy against its polarisation, in stress-free cells, against alloy films' coercive fields: 4.0 times as large on 9 values (mark 50%). This missed our marks. In clamped AlScN it's 6 times. Films switch by nuclei and moving walls. That slope's relative changes, against those of coercive fields: the changes are 39% off; 12 of 14 go the right way. This met our marks."], "members": [{"member": "n = 0 (Ga48N48)", "r²SCAN+rVV10": 642.7, "r²SCAN": 628.0, "PBEsol": 612.7, "LDA": 645.7, "HSE06": 636.0, "RPA@r²SCAN": 656.4}, {"member": "n = 2 (Ga46B2N48)", "r²SCAN+rVV10": 584.7, "r²SCAN": 566.7, "PBEsol": 560.2, "LDA": 593.2, "HSE06": 574.2}, {"member": "n = 4 (Ga44B4N48)", "r²SCAN+rVV10": 522.4, "r²SCAN": 502.7, "PBEsol": 504.0, "LDA": 536.5, "HSE06": 509.3}, {"member": "n = 8 (Ga40B8N48)", "r²SCAN+rVV10": 439.2, "r²SCAN": 414.4, "PBEsol": 431.9, "LDA": 462.3, "HSE06": 419.8}], "agreement": {"margin": 2.0, "all methods": {"on_each_member's_sign": {"agree": 4, "disagree": 0}, "on_each_pair's_order": {"agree": 6, "disagree": 0}}, "r²SCAN against r²SCAN+rVV10": {"on_each_member's_sign": {"agree": 4, "disagree": 0}, "on_each_pair's_order": {"agree": 6, "disagree": 0}, "mean_difference": -19.3, "mean_absolute_difference_as_percent_of_the_mean_size": 3.5, "mean_absolute_difference_in_changes_between_members_as_percent_of_their_mean_size": 4.8}, "PBEsol against r²SCAN+rVV10": {"on_each_member's_sign": {"agree": 4, "disagree": 0}, "on_each_pair's_order": {"agree": 6, "disagree": 0}, "mean_difference": -20.0, "mean_absolute_difference_as_percent_of_the_mean_size": 3.7, "mean_absolute_difference_in_changes_between_members_as_percent_of_their_mean_size": 11.0}, "LDA against r²SCAN+rVV10": {"on_each_member's_sign": {"agree": 4, "disagree": 0}, "on_each_pair's_order": {"agree": 6, "disagree": 0}, "mean_difference": 12.2, "mean_absolute_difference_as_percent_of_the_mean_size": 2.2, "mean_absolute_difference_in_changes_between_members_as_percent_of_their_mean_size": 9.8}, "HSE06 against r²SCAN+rVV10": {"on_each_member's_sign": {"agree": 4, "disagree": 0}, "on_each_pair's_order": {"agree": 6, "disagree": 0}, "mean_difference": -12.4, "mean_absolute_difference_as_percent_of_the_mean_size": 2.3, "mean_absolute_difference_in_changes_between_members_as_percent_of_their_mean_size": 6.0}}}, {"quantity": "the barrier on the lowest free path found, in meV per formula unit", "methods_and_checks": ["DFT, from structures that the learned potential PET-MAD proposed. Each semilocal functional has its own relaxations, and any other method is a single point on those of r²SCAN+rVV10. A film is a bulk cell, strained from its own composition's stress-free wurtzite phase. A barrier is its top over the starting state, so it leaves out the larger climb from any lower structure on the way. On a free path the rows of atoms needn't reverse in step, so its barrier depends on the cell's size. The main method is r²SCAN+rVV10. The other methods have only the saddle that is highest in the main one. Barriers have no measured values. The nearest checks against measurements follow, for r²SCAN+rVV10. The steepest slope of a uniform reversal's energy against its polarisation, in stress-free cells, against alloy films' coercive fields: 4.0 times as large on 9 values (mark 50%). This missed our marks. In clamped AlScN it's 6 times. Films switch by nuclei and moving walls. That slope's relative changes, against those of coercive fields: the changes are 39% off; 12 of 14 go the right way. This met our marks."], "members": [{"member": "n = 0 (Ga48N48)", "r²SCAN+rVV10": 134.7, "r²SCAN": 127.6, "PBEsol": 126.5, "LDA": 135.4, "HSE06": 125.4}, {"member": "n = 2 (Ga46B2N48)", "r²SCAN+rVV10": 121.1, "r²SCAN": 114.3, "PBEsol": 113.3, "LDA": 121.8, "HSE06": 111.7}, {"member": "n = 4 (Ga44B4N48)", "r²SCAN+rVV10": 121.4, "r²SCAN": 114.0, "PBEsol": 116.4, "LDA": 125.6, "HSE06": 111.9}, {"member": "n = 8 (Ga40B8N48)", "r²SCAN+rVV10": 114.7, "r²SCAN": 106.9, "PBEsol": 111.3, "LDA": 120.5, "HSE06": 104.6}], "agreement": {"margin": 2.0, "all methods": {"on_each_member's_sign": {"agree": 4, "disagree": 0}, "on_each_pair's_order": {"agree": 4, "disagree": 0, "too_close_to_tell": 2}}, "r²SCAN against r²SCAN+rVV10": {"on_each_member's_sign": {"agree": 4, "disagree": 0}, "on_each_pair's_order": {"agree": 5, "disagree": 0, "too_close_to_tell": 1}, "mean_difference": -7.27, "mean_absolute_difference_as_percent_of_the_mean_size": 5.9, "mean_absolute_difference_in_changes_between_members_as_percent_of_their_mean_size": 5.5}, "PBEsol against r²SCAN+rVV10": {"on_each_member's_sign": {"agree": 4, "disagree": 0}, "on_each_pair's_order": {"agree": 4, "disagree": 0, "too_close_to_tell": 2}, "mean_difference": -6.1, "mean_absolute_difference_as_percent_of_the_mean_size": 5.0, "mean_absolute_difference_in_changes_between_members_as_percent_of_their_mean_size": 28.5}, "LDA against r²SCAN+rVV10": {"on_each_member's_sign": {"agree": 4, "disagree": 0}, "on_each_pair's_order": {"agree": 4, "disagree": 0, "too_close_to_tell": 2}, "mean_difference": 2.85, "mean_absolute_difference_as_percent_of_the_mean_size": 2.3, "mean_absolute_difference_in_changes_between_members_as_percent_of_their_mean_size": 31.2}, "HSE06 against r²SCAN+rVV10": {"on_each_member's_sign": {"agree": 4, "disagree": 0}, "on_each_pair's_order": {"agree": 5, "disagree": 0, "too_close_to_tell": 1}, "mean_difference": -9.57, "mean_absolute_difference_as_percent_of_the_mean_size": 7.8, "mean_absolute_difference_in_changes_between_members_as_percent_of_their_mean_size": 4.1}}}, {"quantity": "the polarisation that reverses by the layered hexagonal structure, in μC/cm²", "methods_and_checks": ["DFT, from structures that the learned potential PET-MAD proposed. Each semilocal functional has its own relaxations, and any other method is a single point on those of r²SCAN+rVV10. A film is a bulk cell, strained from its own composition's stress-free wurtzite phase. The nearest checks against measurements follow, for r²SCAN+rVV10. The polarisation, against the remanent one of AlScN, AlBN, AlYN, AlGdN, GaScN and ZnMgO films: 7% off on 15 values (mark 10%); the changes are 37% off; 6 of 6 go the right way. This met our marks."], "members": [{"member": "n = 0 (Ga48N48)", "r²SCAN+rVV10": 138.2, "r²SCAN": 137.6, "PBEsol": 137.6, "LDA": 140.8}, {"member": "n = 2 (Ga46B2N48)", "r²SCAN+rVV10": 140.6, "r²SCAN": 139.8, "PBEsol": 140.2, "LDA": 143.1}, {"member": "n = 4 (Ga44B4N48)", "r²SCAN+rVV10": 142.2, "r²SCAN": 141.4, "PBEsol": 141.9, "LDA": 144.9}, {"member": "n = 8 (Ga40B8N48)", "r²SCAN+rVV10": 145.7, "r²SCAN": 144.4, "PBEsol": 145.9, "LDA": 148.9}], "agreement": {"margin": 0.3, "all methods": {"on_each_member's_sign": {"agree": 4, "disagree": 0}, "on_each_pair's_order": {"agree": 6, "disagree": 0}}, "r²SCAN against r²SCAN+rVV10": {"on_each_member's_sign": {"agree": 4, "disagree": 0}, "on_each_pair's_order": {"agree": 6, "disagree": 0}, "mean_difference": -0.875, "mean_absolute_difference_as_percent_of_the_mean_size": 0.6, "mean_absolute_difference_in_changes_between_members_as_percent_of_their_mean_size": 8.7}, "PBEsol against r²SCAN+rVV10": {"on_each_member's_sign": {"agree": 4, "disagree": 0}, "on_each_pair's_order": {"agree": 6, "disagree": 0}, "mean_difference": -0.275, "mean_absolute_difference_as_percent_of_the_mean_size": 0.3, "mean_absolute_difference_in_changes_between_members_as_percent_of_their_mean_size": 10.4}, "LDA against r²SCAN+rVV10": {"on_each_member's_sign": {"agree": 4, "disagree": 0}, "on_each_pair's_order": {"agree": 6, "disagree": 0}, "mean_difference": 2.75, "mean_absolute_difference_as_percent_of_the_mean_size": 1.9, "mean_absolute_difference_in_changes_between_members_as_percent_of_their_mean_size": 9.1}}}]}